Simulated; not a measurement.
{"formula": "BaSrCaWO6", "space_group": "Cm", "property": "lattice thermal conductivity", "of": {"temperature_K": 300}, "method": {"name": "harmonic phonons by finite displacements in r²SCAN", "program": "Our DFT code for the forces and phonopy 4.13 for the interpolation, with our own scripts for the force constants and sums", "known_error": "In our tests of r²SCAN, 11 of 136 crystals with a measured structure had an imaginary mode, and in 7 crystals whose lowest mode was at 20i to 73i cm⁻¹, VASP's lay within 9 cm⁻¹ of it."}, "notes": ["Wavevectors q are in the reciprocal axes of the conventional cell.", "The values leave out spin–orbit coupling.", "The remaining notes are on the crystal's structure and ground state.", "In a wide-gap oxide of Ti, V, Nb, Ta, Mo or W, the gap in r²SCAN is typically 0 to 15% below the measured edge of absorption, by our tests."], "values": {"conductivity_W_per_m_K": null}, "structure": {"cell": {"a": 10.121, "b": 5.87, "c": 5.92, "beta": 125.15}, "sites": [["Ba", "2a", 0, 0, 0], ["Sr", "2a", 0.4975, 0, 0.4826], ["Ca", "2a", 0.2501, 0, 0.747], ["W", "2a", 0.7487, 0, 0.2472], ["O", "2a", 0.5236, 0, 0.9388], ["O", "2a", 0.976, 0, 0.5315], ["O", "4b", 0.2093, 0.2769, 0.4419], ["O", "4b", 0.2861, 0.2605, 0.0681]], "relaxed_in": "r²SCAN", "starting_structure": "a calculated one from the Materials Project"}, "ground_state": {"method": "r²SCAN", "program": "our DFT code", "energy_above_hull_meV_per_atom": 14, "magnetic_order": "none"}, "notes_on_the_results": {"notes": ["No conductivity was calculated, since the Boltzmann equation needs every phonon to be real.", "There are imaginary modes at 2 of the 6 wavevectors that were calculated. The lowest calculated mode is 52i cm⁻¹ at the zone-boundary point q = (1, 0, 0). It has 55% of its kinetic energy on Sr and 40% on O, and moves the atoms mostly along b. So the crystal would distort at 0 K, unless zero-point motion prevents it. Heat can make such a structure stable, which harmonic phonons can't show."]}, "run_times": {"this_property": ["Our DFT code, r²SCAN single point, 37 runs (10 atoms, 128 k-points): 19 to 23 s each on 4 vCPUs (AMD EPYC), summing to 13 min.", "Our DFT code, r²SCAN single point, 116 runs (20 atoms, 64 k-points): 8 to 17 s each on 16 vCPUs (AMD EPYC), summing to 22 min.", "Our DFT code, r²SCAN DFPT permittivity and Born charges with their ground state (10 atoms, 4×4×4 k-mesh, further k-points of its own for the field's response): 10 s on 16 vCPUs (AMD EPYC).", "phonopy, phonon spectrum and thermal properties from given force constants (10 atoms): 5 s on 4 vCPUs (AMD EPYC).", "phonopy, phonon density of states from given force constants (10 atoms): 3 s on 4 vCPUs (AMD EPYC).", "Together these used 6.9 vCPU-hours."]}}